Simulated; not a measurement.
{"formula": "Y6SnTe3S2", "space_group": "C2/m", "property": "orbital make-up of the electronic states", "method": {"name": "r²SCAN+rVV10, with Löwdin's projections of the states", "program": "our DFT code", "known_error": "In our tests on 61 crystals, our DFT code and VASP agreed within 0.05 eV on a centre and 1 point on a share nine times in ten, but another choice of orbitals often changes a share by 10 to 60% of itself, and typically moves a centre by 0.1 eV, or by 0.3 for an early metal's d and 0.7 for a metal's p."}, "notes": ["Our DFT code projects the states on free atoms' orbitals, made orthogonal by Löwdin's method, and our own script averages over energy, so counts and shares are approximate.", "A shell's centre is the mean energy of the middle 80% of its filled states, over all its element's atoms, and its marks are the means around their 10% and 90% points. Its count includes its share of the bonds, so a formally empty shell has one too.", "Energies are from the Fermi level, and states are counted down to −17 eV. A shell may have gaps between its marks, so its centre is a mean and needn't be a level. Weight in a distant band can pull a mark far out, and the centre too.", "Densities of states are of both spins, and are converged to about 5%, except beside narrow peaks and in dips. Those at the Fermi level are averaged over about 0.1 eV, so beside a steep edge they take in its tail.", "The rest of the states lies in shells that aren't named, such as most elements' outer s, or in no orbital, as between the atoms. Most metals' empty p shells aren't projected on, so their neighbours' counts and shares take in part of that weight.", "The d shell of Y is wide enough to take in part of the neighbours' states, so its weight in the filled states and at the Fermi level can be too high.", "These states are calculated without spin–orbit coupling, which would split Sn 5p and Te 5p."], "values": {"filled_shells": {"Y 4d": {"electrons_per_atom": 2.1, "centre_eV": -3.29, "lower_mark_eV": null, "upper_mark_eV": -0.3}, "Sn 5s": {"electrons_per_atom": 1.3, "centre_eV": -7.85, "lower_mark_eV": -8.0, "upper_mark_eV": -6.1}, "Sn 5p": {"electrons_per_atom": 3.2, "centre_eV": -2.09, "lower_mark_eV": -4.1, "upper_mark_eV": -1.4}, "Te 5s": {"electrons_per_atom": 1.6, "centre_eV": -12.51, "lower_mark_eV": -12.9, "upper_mark_eV": -12.0}, "Te 5p": {"electrons_per_atom": 4.6, "centre_eV": -4.14, "lower_mark_eV": -5.4, "upper_mark_eV": -2.8}, "S 3p": {"electrons_per_atom": 4.6, "centre_eV": -5.46, "lower_mark_eV": -6.1, "upper_mark_eV": -4.4}}, "states_at_the_fermi_level_per_eV_per_atom": 0.42, "mean_states_per_eV_per_atom_in_ranges_from_the_fermi_level": {"−1.5 to 0 eV": 0.24, "−0.3 to 0 eV": 0.43, "0 to 0.3 eV": 0.42, "0 to 1.5 eV": 0.57}, "shares_at_the_fermi_level_percent": {"Y 4d": 83, "Te 5p": 5, "Sn 5p": 3, "S 3p": 2, "the rest": 7}, "states_at_the_fermi_level_per_eV_per_atom_of_its_element": {"Y 4d": 0.7, "Sn 5s": 0.006, "Sn 5p": 0.17, "Te 5s": 0.005, "Te 5p": 0.088, "S 3p": 0.042}}, "structure": {"cell": {"a": 7.215, "b": 12.472, "c": 7.442, "beta": 108.81}, "sites": [["Y", "4i", 0.2784, 0, 0.7866], ["Y", "8j", 0.2469, 0.1744, 0.2184], ["Sn", "2a", 0, 0, 0], ["Te", "2d", 0, 0.5, 0.5], ["Te", "4h", 0, 0.1614, 0.5], ["S", "4g", 0, 0.3322, 0]], "relaxed_in": "r²SCAN+rVV10", "starting_structure": "a calculated one from the Alexandria database"}, "ground_state": {"method": "r²SCAN+rVV10", "program": "our DFT code", "energy_above_hull_meV_per_atom": 47, "magnetic_order": "none"}, "notes_on_the_results": {"notes": ["Part of Y 4d lies far down, among the s bands, which pull its lower mark down to −9.0 eV, so that isn't given as a value.", "Within 1.5 eV of the Fermi level the density of states, per eV and atom and averaged over about 0.1 eV, is highest (1.09) at the upper end of that range. Within 1.5 eV of the Fermi level it is lowest (0.13) at −1.25 eV."]}, "run_times": {"this_property": ["Our DFT code, r²SCAN+rVV10 single point with density of states (12 atoms, 180 k-points, 1,210-point k-mesh for the density of states): 55 s on 16 vCPUs (AMD EPYC)."]}}